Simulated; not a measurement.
{"formula": "PtTi6N4", "space_group": "Cmcm", "property": "band gap", "method": {"name": "HSE06, without phonons or spin–orbit coupling, but for the values that name the coupling", "program": "dft", "known_error": "In our tests HSE06 closed several narrow gaps, of up to 0.3 eV, and an optical one of 0.75 eV. A zero can also be false where the real crystal has a lower symmetry."}, "notes": ["The calculation keeps the crystal's symmetry, so it could miss a gap that needs orbitals or charges to order, or atoms to pair."], "structure": {"cell": {"a": 3.044, "b": 10.289, "c": 16.014}, "sites": [["Pt", "4c", 0, 0.1637, 0.25], ["Ti", "4a", 0, 0, 0], ["Ti", "4c", 0, 0.8605, 0.25], ["Ti", "8f", 0, 0.2784, 0.0778], ["Ti", "8f", 0, 0.4639, 0.6467], ["N", "8f", 0, 0.0935, 0.6201], ["N", "8f", 0, 0.3626, 0.5391]], "relaxed_in": "r²SCAN", "starting_structure": "a calculated one from the Alexandria database"}, "values": {"band_gap_eV": 0.0, "band_gap_with_spin_orbit_eV": 0.0}, "ground_state": {"method": "r²SCAN", "program": "dft", "energy_above_hull_meV_per_atom": 23, "band_gap_eV": 0.0, "band_gap_with_spin_orbit_eV": 0.0, "magnetic_order": "none"}, "notes_on_the_results": {"notes": ["When HSE06 is made self-consistent with spin–orbit coupling, there is still no gap."]}, "run_times": {"this_property": ["HSE06 single point with band energies (22 atoms, 54 k-points, bands at 14 k-points): 1.8 min on 16 vCPUs (Intel Xeon).", "HSE06 single point (22 atoms, 54 k-points): 33 s on 16 vCPUs (AMD EPYC).", "r²SCAN+SOC single point with band energies (22 atoms, 150 k-points, with a search for the band edges over many further k-points): 2.5 min on 16 vCPUs (Intel Xeon).", "HSE06+SOC single point with band energies (22 atoms, 54 k-points, bands at 3 k-points): 13 min on 16 vCPUs (AMD EPYC).", "Together these used 4.9 vCPU-hours."]}}